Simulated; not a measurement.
{"step": "CN* → C* + N*", "face": "RhAl(110)", "about": "Part of a network of reactions for the thermal atomic layer deposition of RhAl on itself. The slab was cut from the crystal at rev-vdW-DF2's lattice (a = 2.990 Å), and is 6.4 Å thick, with its lowest 50% of atoms held and Al and Rh outermost. In rev-vdW-DF2 it had the lowest surface energy of 8 endings of 5 low-index faces that aren't polar, each in its smallest cell, at chemical potentials midway between those of the film's equilibria with its two neighbouring solids. In rev-vdW-DF2's tests of this slab with Cl, CO and an adatom, a finer k-mesh than the energies' moved an energy of adsorption by up to 0.04 eV (2.3%), a wider cell (where the site was the same) by 0.009 eV (0.5%), and more held layers by 0.06 eV (3.7%), where the percentages are of those energies' mean size.", "method": "Plane-wave PAW DFT in our DFT code. rev-vdW-DF2 made the structures and vibrations, from starts that learned potentials proposed, and r²SCAN+rVV10, optB88-vdW and RPBE are single points on those structures. optB88-vdW is close kin to rev-vdW-DF2, so their agreement shows little, and RPBE has no dispersion, so it binds large fragments too weakly. A star marks what is adsorbed. Each fragment is alone in its cell on a clean face, where a film that grows is crowded and rough. Energies are electronic, with no zero-point energy unless they say so. The slab is Al32Rh32, with its lowest 32 atoms held, in a cell of 1.01 nm² by 22.5 Å, with a dipole correction. Its k-mesh is 2×2 shifted for structures and 3×3 for energies, which are extrapolated from a Gaussian smearing of 0.2 eV. Each energy had a search for lower electronic states. rev-vdW-DF2's also tested for a magnet, and the other methods have spin only where it found one. Wavenumbers are with the slab held still, so by the reduced mass the stretch of a bond to one of its atoms is too low, by up to about half where that atom is much the lighter. Reactants and products are each at their lowest found, and apart, from runs that aren't among those timed here. Atoms count as bonded within 1.22 times the sum of their covalent radii plus 0.1 Å, and hollows of different stacking aren't told apart.", "search": "The learned potential PET-MAD began 18 scans and 40 guesses with the bonds half made, and refined the lowest, which it also tried at 24 other places. Another learned potential climbed from 32 copies of the lowest tops. DFT tried 1 of the lowest paths, and a lower one may exist. Moves between sites and conformers are taken to be faster than the step. One calculator jumped between all these structures, which is the likely cause of any warning on its trajectory's energy.", "known_errors": ["Against 15 barriers of small molecules on Ru, Rh, Ir and NiAl, derived from measurements (three are those of functionals that match molecular beams, one of them RPBE), the mean absolute error was 0.41 eV (46% of the mean size) in rev-vdW-DF2, 0.50 (55%) in r²SCAN+rVV10, 0.35 (39%) in optB88-vdW and 0.16 (18%) in RPBE. On average rev-vdW-DF2 put the 7 from the gas 0.56 eV (77%) too low, the 5 splittings on the surface 0.29 eV (31%) too low and the 3 recombinations 0.28 eV (22%) too high. In rev-vdW-DF2, 29 differences between them of over 0.2 eV (0.87 on average) were 58% off, and 86% had the right sign. So rev-vdW-DF2 missed our pass mark (0.2 eV and 25%, with differences under 50% off and 85% right in sign). RPBE met it. Trends between faces are barely tested. No measured case had a halogen, a precursor or a large ligand, or was on Mo or a silicide.", "A random 162 steps were searched again on PET-MAD alone, about three times as hard and from another seed. In rev-vdW-DF2 its top was over 0.1 eV lower (about 14% of a typical barrier) in 24, and that much higher in 11. Only 10 of the lower ones were converged saddles that lead to the products, and those were at most 0.5 eV lower.", "As a test of the program alone, VASP made r²SCAN+rVV10 single points on the same structures for 1099 steps of smaller fragments without spin. Its barriers differed from our DFT code's by a mean 0.004 eV (0.6% of their mean size), and by at most 0.03."], "outcome": "The top is a saddle that was converged on DFT's forces, with a negative curvature along its mode. DFT relaxations from its two sides gave the structures before and after it. Those could stop at 0.05 eV/Å, so either may be a shelf and no true minimum.", "top_above_the_reactants_eV": {"rev-vdW-DF2": 2.66, "r²SCAN+rVV10": 2.87, "optB88-vdW": 2.66, "RPBE": 2.84, "range": "0.21 eV, 8% of their mean size (0.21 eV without RPBE)"}, "reaction_energy_eV": {"rev-vdW-DF2": 1.5, "r²SCAN+rVV10": 1.54, "optB88-vdW": 1.41, "RPBE": 1.95, "range": "0.54 eV, 34% of their mean size (0.13 eV without RPBE)", "signs": "agree"}, "rates": {"about": "By transition-state theory, at kT/h over the highest in free energy of the top and the two sides, with no tunnelling, diffusion or count of equivalent paths. Where two fragments meet, a constant is per site, and is to be multiplied by both coverages. The adsorbate's atoms vibrate harmonically on a rigid slab, with imaginary modes and those under 50 cm⁻¹ raised to that, which understates the entropy of what is loosely bound.", "°C": [200, 300, 400], "forward": {"rev-vdW-DF2_zero_point_change_to_the_top_eV": -0.06, "rev-vdW-DF2_prefactor_over_the_top_at_300_°C_per_s": "1.5e+12", "log10_rate_constant_per_s": {"rev-vdW-DF2": [-15.6, -10.7, -7.3], "r²SCAN+rVV10": [-17.8, -12.6, -8.9], "optB88-vdW": [-15.5, -10.7, -7.3], "RPBE": [-17.6, -12.4, -8.7], "range": [2.3, 1.9, 1.6], "range_without_RPBE": [2.3, 1.9, 1.6]}}, "backward": {"rev-vdW-DF2_zero_point_change_to_the_top_eV": -0.04, "rev-vdW-DF2_prefactor_over_the_top_at_300_°C_per_s": "6.6e+12", "log10_rate_constant_per_s": {"rev-vdW-DF2": [0.8, 2.9, 4.4], "r²SCAN+rVV10": [-1.0, 1.4, 3.2], "optB88-vdW": [-0.1, 2.2, 3.8], "RPBE": [3.7, 5.3, 6.5], "range": [4.7, 3.9, 3.3], "range_without_RPBE": [1.8, 1.5, 1.2]}}}, "in_rev-vdW-DF2": {"apart": {"CN*": "C to 1 Al and 2 Rh; N to 1 Al", "C*": "C to 2 Al and 2 Rh", "N*": "N to 2 Al and 2 Rh"}, "along_the_path": {"before": {"eV_against_the_top_on_the_structures_mesh": -2.73, "parting_C1–N2_Å": 1.21, "bonded": "C to 1 Al and 2 Rh; N to 1 Al"}, "top": {"eV_against_the_top_on_the_structures_mesh": 0.0, "parting_C1–N2_Å": 2.05, "bonded": "C to 1 Al and 2 Rh; N to 2 Al and 1 Rh"}, "after": {"eV_against_the_top_on_the_structures_mesh": -0.74, "parting_C1–N2_Å": 3.1, "bonded": "C to 1 Al and 2 Rh; N to 2 Al and 1 Rh"}}, "at_the_top": {"bonds_to_the_slab_Å": {"C1–Rh(s)": [1.9, 1.92], "C1–Al(s)": [2.37], "N2–Al(s)": [1.85, 1.88], "N2–Rh(s)": [2.27]}, "bader_charge_e": -1.96, "bader_charges_e": {"C1": -0.42, "N2": -1.54}, "work_function_eV": {"clean": 5.05, "with_it": 5.22}, "d_band_centre_of_the_bonded_atoms_when_clean_eV": -1.61, "largest_move_of_a_slab_atom_Å": 0.25, "wavenumbers_cm-1": "378i 239 374 494 528 594", "structure_Å": "C1 0.00 0.00 1.11; N2 -2.05 -0.14 1.05; Al(s) -1.62 1.38 0.08; Rh(s) -0.54 -1.33 -0.15; Rh(s) 1.01 1.09 -0.06; Al(s) -3.26 -1.29 0.18"}}, "run_times": ["a search for a fragment's poses with the learned potential PET-MAD (66 atoms): 80 s on 16 vCPUs (AMD EPYC).", "a search for a step's saddles with the learned potential PET-MAD (66 atoms): 476 s on 16 vCPUs (Intel Xeon).", "rev-vdW-DF2 search for a saddle and its ends in our DFT code, with the learned potential PET-MAD choosing the steps (66 atoms): 251 s on 16 vCPUs (AMD EPYC).", "rev-vdW-DF2 relaxation of a slab in our DFT code (64 atoms): 21 s on 16 vCPUs (AMD EPYC).", "rev-vdW-DF2 single point on a slab in our DFT code, with a search for lower electronic states, 3 runs (64 to 66 atoms): 12 to 426 s each on 16 vCPUs (AMD EPYC, Intel Xeon).", "r²SCAN+rVV10 single point on a slab in our DFT code, with a search for lower electronic states, 2 runs (64 to 66 atoms): 55 to 302 s each on 16 vCPUs (AMD EPYC, Intel Xeon).", "optB88-vdW single point on a slab in our DFT code, with a search for lower electronic states, 2 runs (64 to 66 atoms): 19 to 31 s each on 16 vCPUs (AMD EPYC).", "RPBE single point on a slab in our DFT code, with a search for lower electronic states, 2 runs (64 to 66 atoms): 16 to 68 s each on 16 vCPUs (AMD EPYC, Intel Xeon).", "searches for saddles and their ends with a learned potential, and not DFT (66 atoms): 16 s on one shared H100.", "rev-vdW-DF2 force constants of an adsorbate by finite differences in our DFT code (66 atoms): 81 s on 16 vCPUs (AMD EPYC)."]}